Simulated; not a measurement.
{"formula": "Mg5Pt6Zn", "space_group": "Immm", "property": "electric field gradients and quadrupole couplings", "method": {"name": "r²SCAN", "program": "dft", "known_error": "These runs use's own PAW data, which differ from the ground state's."}, "notes": ["The gradients are for atoms at rest. Vzz is the tensor's principal value of largest size. A coupling is the size of eQVzz/h, for the isotope's tabulated quadrupole moment Q (Stone, IAEA, INDC(NDS)-0833, 2021). A site's number counts its element's sites in the structure's order.", "Spin–orbit coupling is left out, which can move the gradients at and beside Pt. In our tests it moved some heavy elements' by next to nothing, and Bi's in Bi₂Se₃ by over half."], "caution": "Some of these results are doubtful; see the notes after them.", "values": {"sites": {"Mg1": {"Vzz_1e21_V_per_m2": 0.53, "asymmetry": 0.32, "isotope": "25Mg", "quadrupole_coupling_size_MHz": 2.54, "highest_NQR_line_MHz": 0.746}, "Mg2": {"Vzz_1e21_V_per_m2": 0.22, "asymmetry": 0.35, "isotope": "25Mg", "quadrupole_coupling_size_MHz": 1.08, "highest_NQR_line_MHz": 0.316}, "Mg3": {"Vzz_1e21_V_per_m2": 0.32, "asymmetry": 0.4, "isotope": "25Mg", "quadrupole_coupling_size_MHz": 1.55, "highest_NQR_line_MHz": 0.452}, "Pt1": {"Vzz_1e21_V_per_m2": -8.48, "asymmetry": 0.64, "Vzz_axis": "along b (towards a neighbouring Pt)"}, "Pt2": {"Vzz_1e21_V_per_m2": -11.1, "asymmetry": 0.23, "Vzz_axis": "towards a neighbouring Pt"}, "Zn": {"Vzz_1e21_V_per_m2": 1.06, "asymmetry": 0.81, "isotope": "67Zn", "quadrupole_coupling_size_MHz": 3.13, "highest_NQR_line_MHz": 0.854}}}, "structure": {"cell": {"a": 4.515, "b": 5.972, "c": 13.535}, "sites": [["Mg", "2a", 0, 0, 0], ["Mg", "4i", 0, 0, 0.3306], ["Mg", "4j", 0.5, 0, 0.1666], ["Pt", "4h", 0, 0.2443, 0.5], ["Pt", "8l", 0, 0.2531, 0.1637], ["Zn", "2d", 0.5, 0, 0.5]], "relaxed_in": "r²SCAN", "starting_structure": "a calculated one from the Alexandria database"}, "ground_state": {"method": "r²SCAN", "program": "dft", "energy_above_hull_meV_per_atom": 28, "magnetic_order": "none"}, "notes_on_the_results": {"notes": ["By Löwdin's projections in the DFT code, Pt1's d orbitals hold 9.40 electrons, and dxy + dx²−y² − (dxz + dyz)/2 − dz² is +0.05, with z along the axis of Vzz; Pt2's d orbitals hold 9.42 electrons, and dxy + dx²−y² − (dxz + dyz)/2 − dz² is +0.05, with z along the axis of Vzz. These counts move charge from anions to cations, so they compare only between sites with like neighbours, and to about 0.03 electron. A positive imbalance makes Vzz more positive, but uneven p orbitals, which aren't counted, often outweigh it.", "The gradient at Pt1 and Pt2 is what is left of large parts that cancel.", "At Mg1, Mg2, Mg3 and Zn, a coarser mesh of k-points may change the gradient by up to a quarter, or by 0.04 × 10²¹ V/m² where it is small.", "We haven't compared a gradient at Pt1 and Pt2 with measurement, so the known error doesn't cover it.", "Where the asymmetry is near 1, Vzz's sign and axis say little.", "The remaining notes are on the crystal's structure and ground state.", "Another structure of this formula, one built by analogy with a form of Mg₅Pt₆Cd, in space group Cmmm, lies 27 meV per atom below the crystal."]}, "run_times": {"this_property": ["r²SCAN single point with electric field gradients (12 atoms, 1,125 k-points): 65 s on 4 vCPUs (Intel Xeon).", "r²SCAN single point with electric field gradients on a coarser k-mesh as a check (12 atoms, 480 k-points): 32 s on 4 vCPUs (Intel Xeon).", "r²SCAN single point (12 atoms, 480 k-points): 25 s on 4 vCPUs (AMD EPYC).", "Together these used 8.1 vCPU-minutes."]}}